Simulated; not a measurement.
{"formula": "Sc9GaAl2", "space_group": "P4/mmm", "property": "electric field gradients and quadrupole couplings", "method": {"name": "r²SCAN", "program": "dft", "known_error": "In our tests on 74 crystals, none a known magnet or with a U, 83 quadrupole couplings lay typically 10% from the measured ones, but small ones can be far off, and in four salts with nearly degenerate d orbitals Fe's Mössbauer splittings were mostly 1.6 to 3 times too large."}, "notes": ["The gradients are for atoms at rest. Vzz is the tensor's principal value of largest size. A coupling is the size of eQVzz/h, for the isotope's tabulated quadrupole moment Q (Stone, IAEA, INDC(NDS)-0833, 2021). A site's number counts its element's sites in the structure's order.", "The gradients are those of the magnetic state, whose order, uneven filling of the orbitals or slight distortion can give a site a gradient or an asymmetry that the structure's symmetry forbids. Where it makes a site's atoms differ, the largest is given. An NQR line leaves out the hyperfine field of that order, which would split it.", "The remaining notes are on the crystal's structure and ground state.", "r²SCAN can give a metal moments that are too large, or that the real one lacks, and can choose the wrong order."], "caution": "Some of these results are doubtful; see the notes after them.", "structure": {"cell": {"a": 4.423, "c": 13.278}, "sites": [["Sc", "1a", 0, 0, 0], ["Sc", "2e", 0, 0.5, 0.5], ["Sc", "2g", 0, 0, 0.3318], ["Sc", "4i", 0, 0.5, 0.1646], ["Ga", "1c", 0.5, 0.5, 0], ["Al", "2h", 0.5, 0.5, 0.3324]], "relaxed_in": "r²SCAN", "starting_structure": "a calculated one from the Alexandria database"}, "values": {"sites": {"Sc1": {"Vzz_1e21_V_per_m2": -1.49, "asymmetry": 0.0, "isotope": "45Sc", "quadrupole_coupling_size_MHz": 7.92, "highest_NQR_line_MHz": 1.7}, "Sc2": {"Vzz_1e21_V_per_m2": -0.71, "asymmetry": 0.31, "isotope": "45Sc", "quadrupole_coupling_size_MHz": 3.77, "highest_NQR_line_MHz": 0.799}, "Sc3": {"Vzz_1e21_V_per_m2": -0.77, "asymmetry": 0.0, "isotope": "45Sc", "quadrupole_coupling_size_MHz": 4.1, "highest_NQR_line_MHz": 0.878}, "Sc4": {"Vzz_1e21_V_per_m2": -1.14, "asymmetry": 0.06, "isotope": "45Sc", "quadrupole_coupling_size_MHz": 6.05, "highest_NQR_line_MHz": 1.3}, "Ga": {"Vzz_1e21_V_per_m2": 0.25, "asymmetry": 0.0, "isotope": "69Ga", "quadrupole_coupling_size_MHz": 1.04, "highest_NQR_line_MHz": 0.518}, "Al": {"Vzz_1e21_V_per_m2": -0.05, "asymmetry": 0.0, "Vzz_axis": "along c", "isotope": "27Al", "quadrupole_coupling_size_MHz": 0.169, "highest_NQR_line_MHz": 0.051}}}, "ground_state": {"method": "r²SCAN", "program": "dft", "energy_above_hull_meV_per_atom": 42, "magnetic_order": "ferromagnetic"}, "notes_on_the_results": {"notes": ["By Löwdin's projections, Al's p orbital along the axis of Vzz holds 0.98 electrons, and the two across it 0.97 each on average. These counts move charge from anions to cations, so they compare only between sites with like neighbours, and to about 0.03 electron. In our tests an imbalance of under 0.2 electron followed the gradient poorly.", "At Sc1, Sc2, Sc3, Sc4 and Ga, a coarser mesh of k-points may change the gradient by up to a quarter, or by 0.04 × 10²¹ V/m² where it is small."]}, "run_times": {"this_property": ["r²SCAN single point with electric field gradients, 2 runs (12 atoms, spin-polarised): 19 s (384 k-points) and 32 s (726 k-points) on 16 vCPUs (AMD EPYC).", "r²SCAN single point (12 atoms, 384 k-points, spin-polarised): 25 s on 16 vCPUs (AMD EPYC).", "Together these used 20 vCPU-minutes."]}}